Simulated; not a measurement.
{"formula": "RbCo2Se3", "space_group": "Cmcm", "property": "Bader charges", "method": {"name": "r²SCAN, with Bader's analysis of the density", "program": "our DFT code", "known_error": "In our tests on over 100 crystals, our DFT code's and VASP's mean charges of an element differed by 0.01 e in the median, and by about 0.3 e at most, in perchlorates, where our DFT code's match a calculation with all the electrons."}, "notes": ["Sites are numbered by element in the order of the structure's list, and are given only where an element's atoms differ by 0.05 e or more.", "A Bader charge is not an oxidation state: in a salt it's usually smaller, and in an alloy it also counts how the atoms share the space.", "Our own script averages the atoms' charges, and gives any maximum of the density on a bond between two like atoms of a non-metal or metalloid to those atoms.", "Electrons between the atoms, as in an electride, count as an atom's unless the density has a maximum there.", "The remaining notes are on the crystal's structure and ground state.", "r²SCAN can give a metal moments that are too large, or that the real one lacks, and can choose the wrong order."], "caution": "The crystal's structure or ground state is in some doubt; see the notes after the results.", "values": {"mean_charges_e": {"Rb": 0.84, "Co": 0.65, "Se": -0.71}, "charges_of_unlike_sites_e": {"Se1": -0.62, "Se2": -0.76}, "mean_basin_volumes_Å3": {"Rb": 28.8, "Co": 12.8, "Se": 34.1}}, "structure": {"cell": {"a": 9.618, "b": 11.988, "c": 5.44}, "sites": [["Rb", "4c", 0, 0.1687, 0.25], ["Co", "8e", 0.3555, 0, 0], ["Se", "4c", 0, 0.6147, 0.25], ["Se", "8g", 0.2258, 0.8835, 0.25]], "relaxed_in": "r²SCAN", "starting_structure": "a calculated one from the Open Quantum Materials Database"}, "ground_state": {"method": "r²SCAN", "program": "our DFT code", "energy_above_hull_meV_per_atom": 32, "magnetic_order": "antiferromagnetic"}, "notes_on_the_results": {"notes": ["The remaining notes are on the crystal's structure and ground state.", "The ground state's bands, in r²SCAN, touch or overlap only slightly, and that functional can close a real gap."]}, "run_times": {"this_property": ["Our DFT code, r²SCAN single point with Bader charges (12 atoms, 360 k-points, spin-polarised): 3.6 min on 16 vCPUs (Intel Xeon)."]}}